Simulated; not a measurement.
{"formula": "ZnIn2Te2S2", "space_group": "P1", "property": "piezoelectric response", "method": {"name": "r²SCAN+rVV10, from the Berry phases and stresses of strained cells, the Born charges and the vibrations at Γ, at 0 K, with the response to a field in r²SCAN", "program": "dft", "known_error": "In our tests of r²SCAN on three crystals like wurtzite, d₃₃ was 2 to 20% from the measured one, and a soft crystal's coefficients, or those whose electrons' and atoms' parts largely cancel, can be much further off."}, "notes": ["The coefficients are the independent ones of one domain, in Voigt's notation, with x along a and y in the plane of a and b. e is for a held strain, and d for a free crystal. Both change sign in the inverted crystal.", "The values leave out spin–orbit coupling.", "The remaining notes are on the crystal's structure and ground state.", "The gap in r²SCAN+rVV10 is typically 20 to 30% too narrow, by our tests."], "structure": {"cell": {"a": 5.654, "b": 5.936, "c": 7.127, "alpha": 67.29, "beta": 66.62, "gamma": 89.88}, "sites": [["Zn", "1a", 0, 0, 0], ["In", "1a", 0.2737, 0.7733, 0.5093], ["In", "1a", 0.4928, 0.5381, 0.0169], ["Te", "1a", 0.063, 0.1518, 0.2833], ["Te", "1a", 0.8631, 0.3711, 0.7302], ["S", "1a", 0.3731, 0.9038, 0.7688], ["S", "1a", 0.6528, 0.6617, 0.2485]], "relaxed_in": "r²SCAN+rVV10", "starting_structure": "a calculated one from the Open Quantum Materials Database"}, "values": {"largest_longitudinal_e_C_per_m2": 0.3, "largest_longitudinal_d_pC_per_N": 5.8, "largest_shear_d_pC_per_N": 9.7, "size_of_hydrostatic_d_pC_per_N": 1.0, "largest_longitudinal_g_mV_m_per_N": 60.2, "largest_thickness_coupling_k2_percent": 1.3, "largest_shear_thickness_coupling_k2_percent": 2.5, "largest_clamped_film_e31f_C_per_m2": 0.23, "largest_harvesting_figure_GPa": 0.52, "e_C_per_m2": {"e11": 0.06, "e12": 0.06, "e13": 0.06, "e14": 0.14, "e15": -0.06, "e16": -0.01, "e21": 0.02, "e22": -0.01, "e23": 0.01, "e24": 0.05, "e25": 0.18, "e26": 0.03, "e31": -0.03, "e32": 0.02, "e33": 0.0, "e34": -0.01, "e35": 0.07, "e36": 0.22}, "d_pC_per_N": {"d11": 2.6, "d12": -0.9, "d13": -0.7, "d14": 5.3, "d15": -2.3, "d16": -0.6, "d21": 1.5, "d22": -1.1, "d23": -0.4, "d24": 2.1, "d25": 6.7, "d26": 1.1, "d31": -2.3, "d32": 1.6, "d33": 0.5, "d34": -1.0, "d35": 3.0, "d36": 7.8}}, "ground_state": {"method": "r²SCAN+rVV10", "program": "dft", "energy_above_hull_meV_per_atom": 46, "magnetic_order": "none"}, "notes_on_the_results": {"notes": ["Elastic constants, with the atoms free and no field: C₁₁ = 44.6, C₁₂ = 30.6, C₁₃ = 29.3, C₂₂ = 55.0, C₂₃ = 29.6, C₃₃ = 57.2, C₄₄ = 29.4, C₅₅ = 26.8 and C₆₆ = 28.9 GPa, among others.", "The longitudinal e is largest in size along (x, y, z) = (−0.66, 0.47, 0.59), at −0.30 C/m². Of that, +0.54 comes from the electrons with the atoms held, and −0.84 from the atoms' shifts.", "A plate's most nearly longitudinal thickness vibration has a coupling k² of up to 1.3%, with the plate's normal along (x, y, z) = (−0.76, 0.38, 0.52). Along it, the static permittivity with the cell held is 10.5, and the stiffness against stretching is 70 GPa. A shear thickness vibration's k² is up to 2.5%, with the normal along (x, y, z) = (−0.10, 0.66, 0.74). Its motion is along (x, y, z) = (1.00, 0.05, 0.06), with an e of 0.26 C/m² in size and a stiffness at zero field of 26.5 GPa. The static permittivity along that normal is 10.9.", "In a film that its substrate holds in the plane, the transverse coefficient e₃₁,f, which is the charge on its faces for a stretch in the plane, is up to 0.23 C/m² in size, with the film's normal along (x, y, z) = (0.00, −0.07, 1.00). With that normal, e₃₁,f is −0.23 C/m² for a stretch along (x, y, z) = (0.75, −0.66, −0.04), against +0.22 for one across that. Of the −0.23, +0.50 comes from the electrons with the atoms held, and −0.73 from the atoms' shifts. The harvesting figure e₃₁,f²/ε is up to 0.52 GPa, with the normal along (x, y, z) = (0.00, −0.06, 1.00), where the film's relative permittivity is 11.6.", "In size, the largest longitudinal d is 5.8 pC/N, along (x, y, z) = (−0.73, 0.40, 0.56). The largest voltage coefficient g of a plate with electrodes on its faces, which is d over the free crystal's permittivity, both along its normal, is 60.2 mV m/N, along (x, y, z) = (−0.75, 0.40, 0.53). The largest shear coefficient of any cut is 9.7 pC/N in size, with the field along (x, y, z) = (−0.11, 0.64, 0.76), and the shear in a plane that contains the field. The hydrostatic coefficient, which is the polarisation that an equal pressure on all sides gives, is 1.0 pC/N in size."]}, "run_times": {"this_property": ["r²SCAN+rVV10 finite-difference Γ-point phonons with their ground state (7 atoms, 150 k-points): 4.3 min on 16 vCPUs (Intel Xeon).", "r²SCAN DFPT permittivity and Born charges with their ground state (7 atoms, 150 k-points, 378-point k-mesh for the density and further k-points of its own for the field's response): 1.9 min on 16 vCPUs (AMD EPYC).", "r²SCAN+rVV10 single point with Berry-phase polarisation, 13 runs (7 atoms, 180 k-points): 7 to 26 s each on 16 vCPUs, summing to 3.4 min.", "Together these used 2.6 vCPU-hours."]}}